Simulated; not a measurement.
{"formula": "Ce2InGe2", "space_group": "P4/mbm", "property": "a calculation that gave no result", "of": {"calculation": "a slab", "settings": {"faces": 3, "most_electrons": 2100, "hybrid_electrons": 1200, "states": true, "thickness": 12, "hybrid": false}, "face": "(2 1 0)", "cut": "2 of 2"}, "method": {"name": "a slab, for the crystal as relaxed in r²SCAN", "program": "dft"}, "notes": ["The remaining notes are on the crystal's structure and ground state.", "r²SCAN leaves the 4f electron of trivalent Ce at the Fermi level, which can make an insulator a metal. A partly filled 4f shell has several states in r²SCAN, and a calculation can end in one that is up to 0.1 eV per atom above the lowest.", "r²SCAN can give a metal moments that are too large, or that the real one lacks, and can choose the wrong order."], "caution": "The crystal's structure or ground state is in some doubt; see the notes after the results.", "structure": {"cell": {"a": 7.578, "c": 4.37}, "sites": [["Ce", "4g", 0.1814, 0.6814, 0], ["In", "2b", 0, 0, 0.5], ["Ge", "4h", 0.3832, 0.8832, 0.5]], "relaxed_in": "r²SCAN", "starting_structure": "a measured one from the Crystallography Open Database"}, "ground_state": {"method": "r²SCAN", "program": "dft", "energy_above_hull_meV_per_atom": 0, "magnetic_order": "antiferromagnetic", "kind_of_order_is_decided_in_this_method": false}, "notes_on_the_results": {"notes": ["The slab of (2 1 0) gave no values. A run needed more time or memory than it was given.", "The remaining notes are on the crystal's structure and ground state.", "The magnetic order is undecided, since the lowest states are too close to rank with confidence."]}, "run_times": {"this_calculation": ["The learned potential PET-OMat, first guess at the structure, which DFT may not use (20 atoms): 10 s on 4 vCPUs (AMD EPYC).", "The learned potential PET-OMat, screening and relaxations of candidate slabs, 4 runs: from 35 s (at most 96 atoms, 1 face) to 1.7 min (at most 96 atoms, 9 faces) on 16 vCPUs (AMD EPYC), summing to 4.7 min.", "r²SCAN relaxation in a fixed cell, with its SCF unconverged, 5 runs (spin-polarised, cell with vacuum): from 32 min (20 atoms, 36 k-points) to 89 min (40 atoms, 27 k-points) on 16 vCPUs (Intel Xeon), summing to 5.0 h.", "r²SCAN relaxation in a fixed cell, with its SCF unconverged (80 atoms, 18 k-points, spin-polarised, cell with vacuum): 2.8 h on 32 vCPUs (AMD EPYC).", "r²SCAN relaxation in a fixed cell, unfinished, 4 runs (spin-polarised, cell with vacuum): from 5.0 h (40 atoms, 27 k-points) to 5.0 h (80 atoms, 18 k-points) on 32 vCPUs (Intel Xeon), summing to 20 h.", "r²SCAN relaxation in a fixed cell (20 atoms, 36 k-points, spin-polarised, cell with vacuum, 5 steps): 80 min on 32 vCPUs (Intel Xeon).", "r²SCAN single point, with its SCF unconverged (20 atoms, 78 k-points, spin-polarised, cell with vacuum): 29 min on 16 vCPUs (Intel Xeon).", "r²SCAN single point (20 atoms, 78 k-points, spin-polarised, cell with vacuum): 83 min on 32 vCPUs (Intel Xeon).", "r²SCAN single point (20 atoms, 546 k-points, spin-polarised): 17 min on 16 vCPUs (Intel Xeon).", "r²SCAN relaxation in a fixed cell, out of memory, 2 runs (spin-polarised, cell with vacuum): 2 s (40 atoms, 20 k-points) and 6 s (80 atoms, 18 k-points) on 32 vCPUs (Intel Xeon).", "Together these used 912 vCPU-hours."]}}